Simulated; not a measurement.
{"formula": "Nb6VIn", "space_group": "Pm-3", "property": "magnetic moments under pressure", "method": {"name": "r²SCAN, from cells of slightly less and more volume with the shape and atoms relaxed, at 0 K", "program": "dft", "known_error": "In our tests of r²SCAN on three strongly magnetic metals, the net moment's fall with pressure was within 12% of the measured one in two of them, but three times too small in YFe₂, and in 29 crystals whose d ln m/d ln V was 1 or more, another meta-GGA found no magnetic order in half, and typically differed by a factor of two in the rest."}, "notes": ["The remaining notes are on the crystal's structure and ground state.", "r²SCAN can give a metal moments that are too large, or that the real one lacks, and can choose the wrong order."], "structure": {"cell": {"a": 5.24}, "sites": [["Nb", "6f", 0.2406, 0, 0.5], ["V", "1a", 0, 0, 0], ["In", "1b", 0.5, 0.5, 0.5]], "relaxed_in": "r²SCAN", "starting_structure": "a calculated one from the Alexandria database"}, "values": {"log_moment_slope_with_log_volume": 3.92, "hydrostatic_bulk_modulus_GPa": 166}, "ground_state": {"method": "r²SCAN", "program": "dft", "energy_above_hull_meV_per_atom": 21, "magnetic_order": "ferromagnetic"}, "notes_on_the_results": {"notes": ["With 2% less and more volume (steps of 0.02 in ln V), and the shape and atoms relaxed, in the same magnetic order, the pressure changes by +3.45 and −3.18 GPa, which is a bulk modulus of 166 GPa.", "The integral of the spin density's size, which is 0.28 μB per atom, changes by −7.84% when squeezed and by +7.85% when stretched, so d ln m/d ln V is 3.92. The net moment changes by −0.055 and +0.044 μB per formula unit."]}, "run_times": {"this_property": ["r²SCAN relaxation in a fixed cell, 3 runs (8 atoms, 686 k-points, spin-polarised, 3 steps): 17 to 20 s each on 16 vCPUs (Intel Xeon), summing to 54 s."]}}